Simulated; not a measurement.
{"title": "HF breaking the Si–O back bond of (*N)(*O)₂SiF, with a neighbouring group of the surface as the proton's relay, on amorphous Si₂N₂O with 1.7 NH₂, 3.4 OH and 3.4 NH per nm², at site 2", "sort": "cleavage of a back bond", "process": "chemical etching, by neutral molecules or atoms in a vacuum, with no ions, light or solvent", "equation": "(*N)(*O)₂SiF + HF(g) → (*N)(*O)SiF₂ + *OH", "notation": "A star marks an atom that is bound to the rest of the solid, a dot a dangling bond, and (g) one molecule or atom in the gas.", "surface": "amorphous Si₂N₂O with 1.7 NH₂, 3.4 OH and 3.4 NH per nm². On the reacting Si atom, F took the place of NH₂. The values are those of this slab's site 2 alone, and a glass's other sites can differ widely, even with the same formula.", "molecules": ["HF, hydrogen fluoride"], "series": [{"series": "A molecule breaks one of a surface atom's bonds (the etchant: HF; the surface: amorphous Si₂N₂O with 1.7 NH₂, 3.4 OH and 3.4 NH per nm²; the site: 2; the bond: to *O (a back bond); the atom's end groups: F; the atom's bonds to the solid: 3)", "what_changes": "the proton's relay", "here": "a group of the surface"}, {"series": "A molecule breaks one of a surface atom's bonds (the etchant: HF; the proton's relay: a group of the surface; the surface: amorphous Si₂N₂O with 1.7 NH₂, 3.4 OH and 3.4 NH per nm²; the site: 2; the atom's end groups: F; the atom's bonds to the solid: 3; the kind of bond: one to the solid)", "what_changes": "the bond", "here": "to *O (a back bond)"}, {"series": "A molecule breaks one of a surface atom's bonds (the etchant: HF; the proton's relay: a group of the surface; the surface: amorphous Si₂N₂O with 1.7 NH₂, 3.4 OH and 3.4 NH per nm²; the site: 2; the bond: to *O (a back bond); the atom's bonds to the solid: 3)", "what_changes": "the atom's end groups", "here": "F"}, {"series": "A molecule breaks one of a surface atom's bonds (the etchant: HF; the proton's relay: a group of the surface; the atom's end groups: F; the atom's bonds to the solid: 3; the kind of bond: one to the solid)", "what_changes": "the surface and its site, and where an atom has unlike bonds the one that breaks", "here": "amorphous Si₂N₂O with 1.7 NH₂, 3.4 OH and 3.4 NH per nm²; site 2; (*N)(*O)₂SiF; bond to *O (a back bond)"}, {"series": "A molecule breaks one of a surface atom's bonds (the etchant: HF; the proton's relay: a group of the surface; the surface: amorphous Si₂N₂O with 1.7 NH₂, 3.4 OH and 3.4 NH per nm²; the site: 2; the atom's end groups at first: F; the kind of bond: one to the solid; the earlier steps' gas: HF)", "what_changes": "the number of earlier steps on that atom, and where an atom has unlike bonds the one that breaks", "here": "0, (*N)(*O)₂SiF, bond to *O (a back bond)"}], "method": {"slab": "The slab was cut from a glass that learned NEP potentials quenched from the melt, and that r²SCAN+rVV10 relaxed to zero stress. Its lower part is held, and the cut bonds there are capped with H. The learned PET-MAD-S 1.6 annealed both the glass and the slab's top, and r²SCAN+rVV10 then chose among several forms. For this record DFT relaxed all but the 43 held atoms of the slab's 113 (Si₃₅N₃₇H₂₂O₁₈F), in a periodic cell of 10.92 by 10.79 Å at 90° (1.18 nm²) that is 25 Å high. The cell's sides and the held atoms' places were set beforehand, with our DFT code, another plane-wave PAW code.", "dft": "Plane-wave PAW DFT in VASP 6.6.1, with a cutoff of 500 eV, the Γ point alone, Gaussian smearing of 0.01 eV and a dipole correction. Each gas is one molecule in a box, at the same cutoff. The PAW datasets are VASP's F_GW_new, H_GW, N_GW_new, O_GW_new and Si, whose projectors are applied in real space on slabs. Structures were converged on r²SCAN+rVV10's own forces, to 0.03 eV/Å unless a doubt says otherwise, by our optimiser, in which a learned potential only chooses the next point. Each energy is then a single point from a fresh start, with its total moment held at a whole number. Where a closed shell on a slab had orbitals that polarise easily, or a narrow gap, a start with opposed moments was tried too, and a triplet if that won, if the gap was narrow or, in r²SCAN+rVV10, if one atom had filled and empty levels close together. A molecule with a small gap was tried at other total moments. Other methods began from r²SCAN+rVV10's moments, and on a slab kept an open shell's total. The lowest state is given, and that search can miss a lower one. The values in HSE06-D3(BJ), rev-vdW-DF2 and RPBE are such single points on r²SCAN+rVV10's structures, and not those methods' own minima or saddles. RPBE has no dispersion term, so can put a state that dispersion binds, as it does a large adsorbed molecule, far too high. Short launches in RPBE start each run, seed its spins, and print the charges of r²SCAN+rVV10's orbitals, which they then hold still. Their energies and forces, of which VASP can warn, aren't used. HSE06's exact exchange is on VASP's coarser grid (PRECFOCK = Fast), which by an estimate puts about 1% of such cases off by 0.02 to 0.05 eV, or over 10% of a small value.", "search": "Paths were searched with the potential PET-MAD (PET-MAD-S 1.6, learned from r²SCAN without spin), with D3(BJ) added. From 2 choices of reacting atoms it relaxed 151 poses with the bonds half made, tried to climb from 2 of them to saddles, and drove the bonds from 16 other starts, and found 11 paths, repeats included. 5 of the lowest paths were then tried in DFT. The record gives one that runs downhill from the gas if there is one, and otherwise the lowest, preferring those without side reactions. Each saddle has a negative curvature in DFT, and was followed down on both sides. A lower path, or another reaction altogether, may exist. Any barrier between the gas and the path's start wasn't searched for in DFT. Beside those counts, a second search from 22 new starts, with another learned potential, offered DFT two further paths. The lowest product was also sought by a second search, from new starts. Paths were only sought at the bonds that have a relay nearby, but products at any of the site's like bonds. Adsorbed forms were then sought again, by 114 relaxations on PET-MAD, this time also keeping those in which a proton passes to a base. Some began on the nearby NH₂ groups, which was only tried for hydrogen halides. DFT relaxed none of the new forms.", "zero_point_terms": "They are harmonic, from the vibrations of 11 atoms at and around the reacting bonds, with all the others held. DFT's are from central differences of 0.03 Å, which soften the turning of an X–H, so that a free H₂'s or HF's reads up to about 200i cm⁻¹. "}, "known_errors": ["Where 17 saddles from the same search were set against experiments, mostly for small molecules on silicon and metals, r²SCAN+rVV10's energy from the gas was off by 0.38 eV on average (70% of their mean size), and too low in 16. Against seven measured activation energies of eliminations from silanes, halodisilanes and germanes in the gas, r²SCAN+rVV10 with zero-point terms was off by 0.18 eV on average (8%), and missed our mark on the changes between like reactions (0.28 eV off, or about 100% of their mean size). On those molecules ωB97M-V (7%) and CCSD(T) (5%) met our marks. The highest step of one atom's removal didn't predict the measured activation energies of eight whole etches of Si and SiO₂, and missed our mark. Three of those, all by halogens or their atoms, had a stage for which no path to a stable product was found, and the other five were off by 0.8 eV on average (about 80%). These checks, and any counts of repeated searches, are from calculations in our DFT code, another code. The quickest 26 of 28 steps that were searched afresh in both codes had the same sort of outcome, though in one a search found only a part of the path. Their r²SCAN+rVV10 barriers and other energies differed by a mean 0.018 eV (under 2%), and by at most 0.05 eV but for two reaction energies (0.13 and 0.28 eV), whose searches probably found different products. The other 2 weren't compared.", "In a random 44 steps with a whole barrier, a harder search from another seed moved that by a mean 0.04 eV (3%), and lowered no highest saddle by over 0.05 eV, but in two it found only a barrier 0.3 or 0.5 eV (5 or 48%) higher. Of eight with a partial or stray path, it lowered one by 1.05 eV (75% of those barriers' mean). Of 11 with no barrier, it gave a saddle in one. ", "Energies are electronic ones, extrapolated to no smearing, with no zero-point, thermal or entropy terms and no spin–orbit coupling. They hold for this slab and coverage, and the slab's size wasn't varied for this case.", "A lower adsorbed form may still lie nearby. "], "doubts": ["This is one patch of 1.2 nm² of one glass, whose sites differ from each other and from other patches'. Its top has tetrahedra that share an edge, which may be unusually reactive.", "Some of these results are doubtful; see the notes after them."], "reacting_bonds": {"mechanism_searched": "The reacting Si atom gains F, and the O atom from which it parts gains H. The proton goes by way of a neighbouring group of the surface, which takes it and gives up one of its own.", "site_and_mechanism": "by a relay", "bonds_to_form": ["Si84–F114", "O104–H115", "O74–H105"], "bonds_to_break": ["F114–H115", "O104–H105", "Si84–O74"]}, "outcome": "Two saddles were found on the path.", "values": [{"quantity": "barrier", "definition": "The energy of saddle 1 less that of the adsorbed complex. It's the path's largest rise from a minimum to a later saddle. The path itself starts 0.33 eV above the latter, and no barrier between those two was calculated.", "eV": {"r²SCAN+rVV10": 1.88, "HSE06-D3(BJ)": 2.0, "rev-vdW-DF2": 1.77, "RPBE": 1.98}, "agreement": "The slab's 3 methods with dispersion span 0.23 eV, or 12% of r²SCAN+rVV10's value.", "zero_point_term_to_add_eV": {"r²SCAN+rVV10": 0.03}}, {"quantity": "saddle's energy from the gas", "definition": "The energy of saddle 1 less that of the reactants apart. It's negative where the saddle lies below the gas's level.", "eV": {"r²SCAN+rVV10": 1.05, "HSE06-D3(BJ)": 1.24, "rev-vdW-DF2": 0.99, "RPBE": 1.49}, "agreement": "The slab's 3 methods with dispersion agree on the sign, and span 0.25 eV, or 24% of r²SCAN+rVV10's value. RPBE, without dispersion, has the same sign as r²SCAN+rVV10.", "zero_point_term_to_add_eV": {"r²SCAN+rVV10": 0.09}}, {"quantity": "reverse barrier", "definition": "The energy of saddle 1 less that of the path's end. It's the largest such rise on the way back from the path's end.", "eV": {"r²SCAN+rVV10": 1.5, "HSE06-D3(BJ)": 1.55, "rev-vdW-DF2": 1.33, "RPBE": 1.47}, "agreement": "The slab's 3 methods with dispersion span 0.22 eV, or 15% of r²SCAN+rVV10's value.", "zero_point_term_to_add_eV": {"r²SCAN+rVV10": 0.0}}, {"quantity": "adsorption energy", "definition": "The energy of the adsorbed complex less that of the reactants apart. It's negative where the gas binds, before it reacts. Only places near the reacting sites were searched.", "eV": {"r²SCAN+rVV10": -0.83, "HSE06-D3(BJ)": -0.76, "rev-vdW-DF2": -0.79, "RPBE": -0.48}, "agreement": "The slab's 3 methods with dispersion agree on the sign, and span 0.07 eV, or 8% of r²SCAN+rVV10's value. RPBE, without dispersion, has the same sign as r²SCAN+rVV10.", "zero_point_term_to_add_eV": {"r²SCAN+rVV10": 0.06}}, {"quantity": "reaction energy", "definition": "The energy of the path's end less that of the reactants apart. It's negative where the step releases energy. The product is the minimum in which this path ends, and may not be the lowest.", "eV": {"r²SCAN+rVV10": -0.46, "HSE06-D3(BJ)": -0.31, "rev-vdW-DF2": -0.34, "RPBE": 0.02}, "agreement": "The slab's 3 methods with dispersion agree on the sign, and span 0.15 eV, or 33% of r²SCAN+rVV10's value.", "zero_point_term_to_add_eV": {"r²SCAN+rVV10": 0.09}}, {"quantity": "reaction energy to the lowest product found", "definition": "The same equation's energy, to the lowest product of a separate search over sites and conformers, which a learned potential proposed and DFT relaxed. No path to that product was calculated. This case's series take this value. Its route or site: by a relay. In it O74 is bonded to H105 and Si60; Si84 is bonded to F114, O78, F113 and N77; O104 is bonded to H115 and Si75; H105 is bonded to O74; F114 is bonded to Si84; H115 is bonded to O104.", "eV": {"r²SCAN+rVV10": -0.51, "HSE06-D3(BJ)": -0.35, "rev-vdW-DF2": -0.4, "RPBE": -0.04}, "agreement": "The slab's 3 methods with dispersion agree on the sign, and span 0.16 eV, or 31% of r²SCAN+rVV10's value. RPBE, without dispersion, has the same sign as r²SCAN+rVV10."}], "rate_constants": {"about": "log₁₀ of rates in s⁻¹ over one saddle at one site, by harmonic transition-state theory. Each takes its method's energies, and r²SCAN+rVV10's quantum vibrations of the atoms that the zero-point terms cover, with those under 50 cm⁻¹ raised to that. The spread is that of the methods with dispersion. It isn't the whole error, since tunnelling, other paths, anharmonic motion and the other atoms' entropy are left out. None is given where a barrier is too low for the theory, or from a molecule that the method binds by under 3kT. They haven't been checked against measurements, and aren't rates of growth or etching.", "tables": [{"of": "From the gas over saddle 1. It's for a free site and an ideal gas at 1 Torr, and holds while adsorbed molecules mostly desorb again. None is given where they would mostly fill the site.", "rates": [{"celsius": 250, "log10_per_second": {"r²SCAN+rVV10": -8.0, "HSE06-D3(BJ)": -9.9, "rev-vdW-DF2": -7.4, "RPBE": -12.3}, "spread_in_decades": 2.5}, {"celsius": 600, "log10_per_second": {"r²SCAN+rVV10": -3.6, "HSE06-D3(BJ)": -4.8, "rev-vdW-DF2": -3.3, "RPBE": -6.2}, "spread_in_decades": 1.5}]}, {"of": "From the adsorbed complex over saddle 1. The molecule can desorb instead, so this doesn't rank gases by how readily they react.", "rates": [{"celsius": 25, "log10_per_second": {"r²SCAN+rVV10": -19.4, "HSE06-D3(BJ)": -21.6, "rev-vdW-DF2": -17.7, "RPBE": -21.1}, "spread_in_decades": 3.9}, {"celsius": 250, "log10_per_second": {"r²SCAN+rVV10": -5.5, "HSE06-D3(BJ)": -6.7, "rev-vdW-DF2": -4.5, "RPBE": -6.4}, "spread_in_decades": 2.2}, {"celsius": 600, "log10_per_second": {"r²SCAN+rVV10": 1.9, "HSE06-D3(BJ)": 1.2, "rev-vdW-DF2": 2.6, "RPBE": 1.4}, "spread_in_decades": 1.4}]}, {"of": "Backwards from the path's end over saddle 1.", "rates": [{"celsius": 25, "log10_per_second": {"r²SCAN+rVV10": -12.7, "HSE06-D3(BJ)": -13.5, "rev-vdW-DF2": -9.6, "RPBE": -12.1}, "spread_in_decades": 3.9}, {"celsius": 250, "log10_per_second": {"r²SCAN+rVV10": -1.7, "HSE06-D3(BJ)": -2.2, "rev-vdW-DF2": 0.0, "RPBE": -1.4}, "spread_in_decades": 2.2}, {"celsius": 600, "log10_per_second": {"r²SCAN+rVV10": 4.1, "HSE06-D3(BJ)": 3.8, "rev-vdW-DF2": 5.1, "RPBE": 4.3}, "spread_in_decades": 1.3}]}]}, "notes": ["The first search's path had its top at +1.04 eV from the reactants apart in r²SCAN+rVV10, and a saddle at which none of the step's bonds was clearly changing. So the search was repeated from another seed. That gave a path whose saddles and end reach +1.04 eV, and whose end, which may be no minimum or may have reacted further, lies at -0.46 eV. It was less sound or not clearly better, so this record gives the first. The first's end lies at -0.46 eV."], "states": {"about": "All of these are r²SCAN+rVV10's, unless a key names another method. An atom's number is its place in the cell, and a bonded neighbour is any atom within about 1.3 times the sum of the covalent radii, which at a saddle can be a mere contact. Energies count from the surface before the step, with any arriving gas far away. An imaginary wavenumber is from DFT's curvature along a direction that the optimiser's model gave, so its size is roughly a lower limit. Stiff vibrations are the harmonic ones above 1300 cm⁻¹, of the atoms around the reacting bonds alone. A slab's gap and edges are those of the whole thin slab at its k-points, surface states and underside included, so they aren't the material's own. Where a molecule has no bound empty level, its LUMO is a state of its box. The dipole is the whole cell's, and is positive where its positive end is on top. Bader's charges are from VASP's smooth valence density, in basins that critic2 found, and in tests lay up to 0.23 e from those of our DFT code (about 6% of Si's, and 10% of H's). ", "in_order": [{"state": "the surface before the step", "is": "a minimum", "lengths_Å": {"O74–H105": 4.59, "O104–H105": 0.97, "Si84–O74": 1.62}, "stiff_vibrations_per_cm": [3722], "bonded_neighbours_Å": {"O74": "Si84 1.62, Si60 1.65", "Si84": "F113 1.59, O74 1.62, O78 1.62, N77 1.70", "O104": "H105 0.97, Si75 1.63", "H105": "O104 0.97"}, "bader_charges_e": {"O74": -1.63, "Si84": 3.23, "O104": -1.5, "H105": 0.68}, "gap_eV": {"r²SCAN+rVV10": 4.48, "HSE06-D3(BJ)": 5.28}, "band_edges_from_the_vacuum_eV": {"r²SCAN+rVV10": {"highest_filled": -6.01, "lowest_empty": -1.52}, "HSE06-D3(BJ)": {"highest_filled": -6.67, "lowest_empty": -1.39}}, "dipole_e_Å": -0.38, "angles_deg": {"Si84–O74–Si60": 125}}, {"state": "the arriving gas", "is": "a molecule of HF", "lengths_Å": {"F114–H115": 0.92}, "stiff_vibrations_per_cm": [4055], "bonded_neighbours_Å": {"F114": "H115 0.92", "H115": "F114 0.92"}, "bader_charges_e": {"F114": -0.77, "H115": 0.77}, "homo_lumo_gap_eV": {"r²SCAN+rVV10": 9.72, "HSE06-D3(BJ)": 10.73}}, {"state": "the adsorbed complex", "is": "a minimum off the path, the lowest that was found with the gas whole, which may lie at another site", "energy_eV": -0.83, "lengths_Å": {"F114–H115": 1.01, "H115–N106": 1.5, "F114–H110": 1.73}, "stiff_vibrations_per_cm": [2342, 3807], "bonded_neighbours_Å": {"N106": "H107 1.02, H108 1.02, Si76 1.74", "H110": "O109 0.97", "F114": "H115 1.01", "H115": "F114 1.01"}, "bader_charges_e": {"N106": -1.64, "H110": 0.71, "F114": -0.81, "H115": 0.71, "sum over the atoms from the gas": -0.1}, "gap_eV": {"r²SCAN+rVV10": 4.47, "HSE06-D3(BJ)": 5.28}, "dipole_e_Å": -0.44}, {"state": "the path's start", "is": "a minimum", "energy_eV": -0.5, "lengths_Å": {"Si84–F114": 3.28, "O104–H115": 1.76, "O74–H105": 3.68, "F114–H115": 0.94, "O104–H105": 0.96, "Si84–O74": 1.62}}, {"state": "saddle 1", "is": "a saddle", "energy_eV": 1.05, "lengths_Å": {"Si84–F114": 1.74, "O104–H115": 0.98, "O74–H105": 2.37, "F114–H115": 2.44, "O104–H105": 0.98, "Si84–O74": 1.67}, "angles_deg": {"H115–F114–Si84": 117, "O74–Si84–F114": 91, "F114–H115–O104": 138, "H105–O104–H115": 103, "O104–H105–O74": 129, "Si84–O74–H105": 119}, "stiff_vibrations_per_cm": [1622, 3521, 3549], "bonded_neighbours_Å": {"O74": "Si60 1.63, Si84 1.67", "Si84": "F113 1.64, F114 1.74, O74 1.67, O78 1.80, N77 1.77", "O104": "H105 0.98, H115 0.98, Si75 1.88", "H105": "O104 0.98", "F114": "Si84 1.74", "H115": "O104 0.98"}, "bader_charges_e": {"O74": -1.63, "Si84": 3.24, "O104": -1.36, "H105": 0.69, "F114": -0.87, "H115": 0.69, "sum over the atoms from the gas": -0.18}, "gap_eV": {"r²SCAN+rVV10": 4.38, "HSE06-D3(BJ)": 5.24}, "dipole_e_Å": -0.44}, {"state": "intermediate 1", "is": "a minimum", "energy_eV": 0.56, "lengths_Å": {"Si84–F114": 1.62, "O104–H115": 0.97, "O74–H105": 1.69, "F114–H115": 4.37, "O104–H105": 1.03, "Si84–O74": 1.73}}, {"state": "saddle 2", "is": "a saddle", "energy_eV": 0.57, "lengths_Å": {"Si84–F114": 1.62, "O104–H115": 0.97, "O74–H105": 1.39, "F114–H115": 4.26, "O104–H105": 1.14, "Si84–O74": 1.76}, "angles_deg": {"H115–F114–Si84": 78, "O74–Si84–F114": 116, "F114–H115–O104": 89, "H105–O104–H115": 112, "O104–H105–O74": 166, "Si84–O74–H105": 130}, "imaginary_wavenumber_per_cm": 491, "stiff_vibrations_per_cm": [1699, 3749], "bonded_neighbours_Å": {"O74": "Si60 1.68, Si84 1.76", "Si84": "F114 1.62, F113 1.71, O78 1.69, O74 1.76, N77 1.83", "O104": "H115 0.97, H105 1.14, Si75 1.79", "H105": "O104 1.14", "F114": "Si84 1.62", "H115": "O104 0.97"}, "bader_charges_e": {"O74": -1.58, "Si84": 3.25, "O104": -1.42, "H105": 0.68, "F114": -0.86, "H115": 0.69, "sum over the atoms from the gas": -0.17}, "gap_eV": {"r²SCAN+rVV10": 4.4, "HSE06-D3(BJ)": 5.21}, "dipole_e_Å": -0.37}, {"state": "the path's end", "is": "a minimum", "energy_eV": -0.46, "lengths_Å": {"Si84–F114": 1.63, "O104–H115": 0.97, "O74–H105": 0.97, "F114–H115": 4.66, "O104–H105": 2.57, "Si84–O74": 2.48}, "stiff_vibrations_per_cm": [3705, 3746], "bonded_neighbours_Å": {"O74": "H105 0.97, Si60 1.65", "Si84": "F113 1.59, F114 1.63, O78 1.62, N77 1.69", "O104": "H115 0.97, Si75 1.64", "H105": "O74 0.97", "F114": "Si84 1.63", "H115": "O104 0.97"}, "bader_charges_e": {"O74": -1.46, "Si84": 3.23, "O104": -1.5, "H105": 0.66, "F114": -0.86, "H115": 0.67, "sum over the atoms from the gas": -0.19}, "gap_eV": {"r²SCAN+rVV10": 4.47, "HSE06-D3(BJ)": 5.28}, "dipole_e_Å": -0.31}]}, "structures": {"about": "Positions in Å of the reacting groups and the atoms that hold them, with the vacuum along +z. The minima and saddles are r²SCAN+rVV10's. The slab is periodic in its plane, so two bonded atoms may be printed a cell apart.", "the path's start": "Si60 5.93 0.17 13.44; O74 6.64 1.03 14.66; Si75 6.33 -2.71 14.69; N77 4.37 2.41 14.90; O78 6.75 3.74 14.78; Si84 6.02 2.39 15.30; O104 6.99 -2.15 16.11; H105 7.95 -2.06 16.16; F113 6.28 2.36 16.87; F114 5.20 -0.33 16.95; H115 5.86 -0.96 16.72", "saddle 1": "Si60 5.92 0.19 13.40; O74 6.74 0.96 14.58; Si75 6.25 -2.73 14.53; N77 4.42 2.42 14.91; O78 6.66 3.65 14.82; Si84 6.04 2.13 15.55; O104 7.01 -1.78 15.96; H105 7.52 -1.04 15.58; F113 7.04 2.41 16.82; F114 5.32 0.91 16.56; H115 6.27 -1.33 16.44", "saddle 2": "Si60 5.83 0.16 13.40; O74 6.53 0.69 14.83; Si75 6.32 -2.63 14.57; N77 4.56 2.29 14.74; O78 6.66 3.79 14.88; Si84 6.22 2.28 15.52; O104 7.15 -1.57 15.75; H105 6.96 -0.49 15.44; F113 7.78 2.11 16.20; F114 5.59 2.30 17.01; H115 7.04 -1.69 16.70", "the path's end": "Si60 5.92 0.15 13.42; O74 6.71 0.91 14.67; Si75 6.37 -2.71 14.68; N77 4.43 2.41 14.86; O78 6.93 3.72 15.04; Si84 5.75 2.90 15.79; O104 7.29 -2.20 15.94; H105 7.07 0.28 15.31; F113 6.27 1.92 16.92; F114 5.19 4.08 16.77; H115 7.78 -2.90 16.40"}, "notes_on_the_results": {"doubts": ["At saddle 1 none of the step's own bonds is clearly forming or breaking: each is either well beyond a bond's length or little changed by the unstable mode, in which H105 moves most. So it's either a very loose saddle or that of another motion on the way, such as a group's turning. Values that rest on it are this path's, and a better path may lie lower."]}, "run_times": ["r²SCAN+rVV10 relaxation in VASP, with the learned potential PET-MAD choosing the steps (113 atoms): 473 s on 16 vCPUs (AMD EPYC).", "r²SCAN+rVV10 single point in VASP, after a rough start in RPBE, 24 runs (113 to 115 atoms): 189 to 973 s each on 32 vCPUs (AMD EPYC, Intel Xeon).", "search for the lowest product with the learned potential PET-MAD and D3(BJ), 2 runs (115 atoms): 466 to 684 s each on 16 vCPUs (AMD EPYC).", "search for the step's paths with the learned potential PET-MAD and D3(BJ), 2 runs (115 atoms): 4,488 to 6,447 s each on 16 vCPUs (AMD EPYC).", "starts for a second search with the learned potential PET-MAD and D3(BJ), 2 runs (115 atoms): 275 to 437 s each on 8 vCPUs (AMD EPYC, Intel Xeon).", "searches for saddles and their ends with a learned potential, and not DFT, 2 runs (115 atoms): 153 to 183 s each on one shared H100.", "single points on a second search's paths with the learned potential PET-MAD and D3(BJ), 2 runs (115 atoms): 136 to 231 s each on 4 vCPUs (Intel Xeon).", "r²SCAN+rVV10 relaxation in VASP, with the learned potential PET-MAD choosing the steps, 14 runs (113 to 115 atoms): 213 to 574 s each on 32 vCPUs (AMD EPYC, Intel Xeon).", "r²SCAN+rVV10 relaxation of a molecule in VASP, with the learned potential PET-MAD choosing the steps (2 atoms): 112 s on 8 vCPUs (AMD EPYC).", "r²SCAN+rVV10 single point of a molecule in VASP, after a rough start in RPBE (2 atoms): 94 s on 8 vCPUs (AMD EPYC).", "r²SCAN+rVV10 search for saddles and their ends in VASP, with the learned potential PET-MAD choosing the steps, 2 runs (115 atoms): 4,253 to 5,937 s each on 32 vCPUs (AMD EPYC, Intel Xeon).", "first guesses at the step's saddles with the learned potential PET-MAD and D3(BJ) (115 atoms): 449 s on 16 vCPUs (AMD EPYC).", "relaxations with a learned potential, and not DFT (115 atoms): 57 s on one shared H100.", "checks of the proposed structures with the learned potential PET-MAD and D3(BJ) (115 atoms): 29 s on 8 vCPUs (AMD EPYC).", "rev-vdW-DF2 single point in VASP, after a rough start in RPBE, 9 runs (113 to 115 atoms): 118 to 225 s each on 16 vCPUs (AMD EPYC, Intel Xeon).", "RPBE single point in VASP, after a rough start in RPBE, 9 runs (113 to 115 atoms): 101 to 231 s each on 16 vCPUs (AMD EPYC, Intel Xeon).", "HSE06-D3(BJ) single point in VASP, after a rough start in RPBE, 9 runs (113 to 115 atoms): 270 to 542 s each on 32 vCPUs (AMD EPYC, Intel Xeon).", "rev-vdW-DF2 single point of a molecule in VASP, after a rough start in RPBE (2 atoms): 34 s on 8 vCPUs (AMD EPYC).", "RPBE single point of a molecule in VASP, after a rough start in RPBE (2 atoms): 20 s on 8 vCPUs (AMD EPYC).", "HSE06-D3(BJ) single point of a molecule in VASP, after a rough start in RPBE (2 atoms): 30 s on 8 vCPUs (AMD EPYC).", "r²SCAN+rVV10 force constants by finite differences in VASP, 8 runs (113 to 115 atoms): 2,814 to 4,824 s each on 32 vCPUs (AMD EPYC, Intel Xeon).", "r²SCAN+rVV10 force constants by finite differences in VASP (2 atoms): 263 s on 8 vCPUs (AMD EPYC).", "search for adsorbed complexes with the learned potential PET-MAD and D3(BJ) (115 atoms): 932 s on 16 vCPUs (AMD EPYC)."]}